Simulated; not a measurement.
{"formula": "OsHBrCl6", "space_group": "P1", "property": "refractive index and optical absorption", "method": {"name": "r²SCAN+rVV10 by independent particles, moved to HSE06's gap, without excitons, local fields, phonons or spin–orbit coupling", "program": "dft", "known_error": "We have no test on magnets, and in our tests on 54 other crystals with direct gaps over 1.2 eV, it missed the refractive index measured below the gap by 3% on average."}, "notes": ["Spin–orbit coupling, which is left out, may change the gap and this spectrum.", "The onsets share the error of HSE06's gap. In our one test on a magnet of a 4d or 5d metal HSE06's gap was about 2 eV wider than the measured one, and in 44 magnetic insulators of 3d metals it missed by 0.7 eV on average.", "The remaining notes are on the crystal's structure and ground state.", "The ground state's two gaps alone don't show whether spin–orbit coupling has inverted the bands.", "Without a U, the gap in r²SCAN+rVV10 of a compound with moments on an open d shell can be several times too narrow.", "The magnetic orders were compared without spin–orbit coupling, which is strong on Os, and can change which is lowest.", "r²SCAN+rVV10 can choose the wrong magnetic order, or give one to a crystal that really has none."], "caution": "Some of these results are doubtful; see the notes after them.", "structure": {"cell": {"a": 6.059, "b": 6.063, "c": 7.265, "alpha": 91.14, "beta": 90.66, "gamma": 119.83}, "sites": [["Os", "1a", 0, 0, 0], ["H", "1a", 0.0029, 0.4936, 0.0203], ["Br", "1a", 0.3127, 0.1574, 0.5081], ["Cl", "1a", 0.0021, 0.6643, 0.8394], ["Cl", "1a", 0.008, 0.3435, 0.1731], ["Cl", "1a", 0.315, 0.3025, 0.8153], ["Cl", "1a", 0.3362, 0.0326, 0.183], ["Cl", "1a", 0.6966, 0.9832, 0.8077], ["Cl", "1a", 0.712, 0.7265, 0.2022]], "relaxed_in": "r²SCAN+rVV10", "starting_structure": "a calculated one from the Alexandria database"}, "values": {"refractive_index_at_long_wavelengths": 2.46, "electronic_permittivity": 6.03, "refractive_index_at_589_nm": 1.85, "refractive_index_at_589_nm_by_polarisation": {"at 21° from c": 1.51, "at 24° from b": 1.98, "at 40° from a": 2.04}, "birefringence_at_long_wavelengths": 1.144, "birefringence_at_589_nm": 0.523, "abbe_number": null, "onset_of_direct_absorption_at_1_per_μm_eV": 1.33, "onset_above_band_gap_eV": 0.03, "onset_of_direct_absorption_at_10_per_μm_eV": 1.33, "direct_absorption_at_589_nm_per_μm": 6.0, "efficiency_of_an_ideal_solar_cell_0.5_μm_thick_by_direct_absorption_percent": 32.4}, "ground_state": {"method": "r²SCAN+rVV10", "program": "dft", "energy_above_hull_meV_per_atom": 82, "magnetic_order": "antiferromagnetic"}, "notes_on_the_results": {"notes": ["Every transition is moved up by 0.96 eV, which makes the least direct gap 1.33 eV, as in HSE06. The band gap in HSE06 is 1.30 eV, and without phonons nothing is absorbed between the two.", "The transition across r²SCAN+rVV10's least direct gap is weak: its Kane energy 2|p|²/m is 0.13 eV, as a mean over polarisations. No transition at that point up to 3.0 eV higher has a mean Kane energy of 1 eV. But absorption is strong just above that gap, so the transition across the least direct gap doesn't describe the edge.", "Some polarisation reaches 1 per μm at 1.33 eV, and at 1.73 eV all of them do, a spread of 0.40 eV. The first polarisation lies along c and the last at 24° from a, 83° apart.", "Up to 8 eV, the mean ε₂, smoothed by 0.1 eV, has 6 peaks, of which the lowest in energy and the most prominent are 6.7 at 1.4 eV, 6.3 at 3.2 eV, 2.8 at 4.1 eV and 4.5 at 5.4 eV.", "Light of 589 nm lies above the direct gap, so the index there is the real part of a complex one, which we haven't tested and which can change fast with the wavelength. The mean index rises by 0.5240 from 656 to 486 nm, for an Abbe number of 1.6, which doesn't count, since the crystal absorbs at or near those wavelengths.", "Sunlight (AM1.5G) offers 35.8 mA/cm² above the band gap of 1.30 eV, of which a film 500 nm thick on a mirror, with no reflection at its front, absorbs 35.1. With only the radiative loss of a perfect absorber with that gap, a film's efficiency would be 32.4%. That is as uncertain as the absorption near the edge.", "The shift exceeds the gap that it corrects, so the strength of the absorption near the edge is uncertain. Where that absorption is strong, the index is uncertain too, even at long wavelengths. In a magnet one shift for all transitions is crude, and those within an ion's own shell, which colour many such crystals, are missing. Local fields would lower the index and the absorption most for light polarised perpendicular to its layers. In our tests on four layered semiconductors, that index less the one within the layers was 0.2 to 0.6 too high, so a large birefringence may be half the real one, and a small one many times too small or of the wrong sign. If p, d or f levels of Os form a band edge, spin–orbit coupling mixes them, which can brighten a weak or forbidden transition, though not one that parity forbids, and can shrink the spread between polarisations.", "The remaining notes are on the crystal's structure and ground state.", "The crystal's relaxation began in space group C2 with 9 atoms in the primitive cell, and didn't keep that symmetry.", "The pattern of the opposed spins is in doubt, since the order that was lowest in rougher runs seems to lack a change of structure by which the ground state gained."]}, "run_times": {"this_property": ["HSE06 single point with band energies (18 atoms, 18 k-points, bands at 7 k-points, spin-polarised): 92 s on 16 vCPUs (Intel Xeon).", "r²SCAN+rVV10 single point with independent-particle optics (18 atoms, 192 k-points, 160 bands, k·p interpolation between the k-points, spin-polarised): 4.8 min on 16 vCPUs (Intel Xeon).", "r²SCAN+rVV10 single point with independent-particle optics (18 atoms, 192 k-points, 1 k-point for the optics, 33 empty bands, spin-polarised): 93 s on 16 vCPUs (Intel Xeon).", "Together these used 2.1 vCPU-hours."]}}